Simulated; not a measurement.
{"formula": "Cd2Sn2As3P", "space_group": "C2", "property": "lattice thermal conductivity", "of": {"temperature_K": 300}, "method": {"name": "the phonons' Boltzmann equation with three-phonon, four-phonon and isotope scattering, and wave-like tunnelling between branches, on forces from r²SCAN+rVV10", "program": "The DFT code, phono3py 4.13 and FourPhonon 1.3, with our own scripts for the force constants", "known_error": "In our test of r²SCAN near 300 K on 44 crystals that are bonded in three dimensions, it lay typically 13% above single crystals' measured values and 50% above polycrystals', and one in ten was off by a factor of 2."}, "notes": ["As and P are ordered here on sites with like surroundings, over which a real sample may mix them at random. The conductivity is the ordered model's. Scattering by disorder is left out, so the disordered alloy's may be several times lower, above all where it mixes unlike masses.", "The conductivity is a mean over directions, for the perfect lattice as it is at 0 K, whether or not that survives to this temperature.", "The force constants were fitted to the forces in 178 randomly displaced supercells, without the long-range forces of Born charges, for which the crystal's gap in r²SCAN+rVV10 is too narrow.", "The strongest bonds set the cubic forces' share, which says little of a loosely held atom.", "The carriers' medians are weighted by the heat that each mode carries, and that of the free path needn't be the product of the other two. These medians follow whichever modes still carry the heat, so more scattering can raise them.", "Branches are counted from the lowest at each wavevector.", "The phonons' mesh has 1,210 wavevectors, and a listed mode's share of the heat is that of all its equivalent wavevectors together. The modes nearest Γ also stand for the longer waves that the mesh misses, so their shares, and those of the lowest frequencies, depend on the mesh. The four-phonon rates are sampled at random, so the lifetime and share of a mode that is scattered mostly that way can be far off.", "Tunnelling between branches is in the conductivity, and is left out of the shares of the heat and of the medians.", "The grains' walls are taken to scatter every phonon. The values by axis within one grain have the bulk crystal's tunnelling.", "An element's sites are numbered in the order in which the structure lists them.", "Wavevectors q are in the reciprocal axes of the conventional cell.", "The values leave out spin–orbit coupling."], "caution": "The crystal's structure or ground state is in some doubt; see the notes after the results.", "values": {"conductivity_W_per_m_K": 8.2, "conductivity_by_axis_W_per_m_K": {"a": 8.7, "b": 8.2, "c": 7.9}, "isotopically_pure_conductivity_W_per_m_K": 8.4, "conductivity_in_100_nm_grains_W_per_m_K": 3.2, "conductivity_by_axis_within_one_100_nm_grain_W_per_m_K": {"a": 3.1, "b": 3.3, "c": 3.1}, "frequency_below_which_heat_is_carried_in_100_nm_grains_cm-1": {"50%": 43, "90%": 108}, "percent_of_heat_by_the_lowest_three_branches_in_100_nm_grains": 56, "lattice_thermal_diffusivity_mm2_per_s": 5.8, "isochoric_heat_capacity_MJ_per_m3_K": 1.43, "heat_carriers": {"median_free_path_nm": 240, "median_speed_km_per_s": 2.2, "median_lifetime_ps": 110, "percent_of_heat_capacity_that_carries_half_the_heat": 0.49}, "frequency_below_which_heat_is_carried_cm-1": {"50%": 31, "90%": 73}, "percent_of_heat_by_frequency_cm-1": {"0 to 20": 23, "20 to 40": 52, "40 to 60": 11, "60 to 80": 6, "80 to 100": 3, "100 to 120": 3, "over 120": 2}, "percent_of_heat_by_branch": {"1": 28, "2": 29, "3": 23, "4": 2, "5": 2, "6": 2, "7 to 24": 13}, "modes_that_carry_the_most_heat": [{"branch": 3, "at": "q = (0, 0, 1/11)", "equivalent_wavevectors": 2, "frequency_cm-1": 24, "speed_km_per_s": 4.1, "lifetime_ps": 270, "percent_of_heat": 3.3}, {"branch": 3, "at": "q = (1/5, 0, −1/11)", "equivalent_wavevectors": 2, "frequency_cm-1": 25, "speed_km_per_s": 4.1, "lifetime_ps": 260, "percent_of_heat": 3.3}, {"branch": 3, "at": "q = (0, 1/11, 0)", "equivalent_wavevectors": 2, "frequency_cm-1": 20, "speed_km_per_s": 3.9, "lifetime_ps": 280, "percent_of_heat": 2.9}, {"branch": 3, "at": "q = (1/5, 0, 0)", "equivalent_wavevectors": 2, "frequency_cm-1": 22, "speed_km_per_s": 3.8, "lifetime_ps": 270, "percent_of_heat": 2.8}, {"branch": 3, "at": "q = (1/5, 1/11, −1/11)", "equivalent_wavevectors": 4, "frequency_cm-1": 34, "speed_km_per_s": 4.2, "lifetime_ps": 130, "percent_of_heat": 2.7}, {"branch": 3, "at": "q = (0, 1/11, 1/11)", "equivalent_wavevectors": 4, "frequency_cm-1": 32, "speed_km_per_s": 4.2, "lifetime_ps": 110, "percent_of_heat": 2.3}, {"branch": 3, "at": "q = (1/5, 1/11, 0)", "equivalent_wavevectors": 4, "frequency_cm-1": 32, "speed_km_per_s": 4.0, "lifetime_ps": 110, "percent_of_heat": 2.2}, {"branch": 2, "at": "q = (0, 1/11, 0)", "equivalent_wavevectors": 2, "frequency_cm-1": 13, "speed_km_per_s": 2.4, "lifetime_ps": 460, "percent_of_heat": 1.8}], "heat_capacity_weighted_anharmonic_linewidth_percent_of_frequency": 1.3, "cubic_forces_at_classical_thermal_displacements_percent_of_harmonic": 19, "four_phonon_percent_of_heat_carrying_phonons_scattering": 20, "tunnelling_percent_of_conductivity": 1}, "structure": {"cell": {"a": 13.291, "b": 6.078, "c": 6.041, "beta": 116.77}, "sites": [["Cd", "4c", 0.1203, 0, 0.8598], ["Sn", "4c", 0.1243, 0.4888, 0.3771], ["As", "2a", 0, 0.7384, 0], ["As", "4c", 0.2503, 0.7401, 0.7495], ["P", "2b", 0, 0.2547, 0.5]], "relaxed_in": "r²SCAN+rVV10", "starting_structure": "a calculated one from the Open Quantum Materials Database"}, "ground_state": {"method": "r²SCAN+rVV10", "program": "dft", "energy_above_hull_meV_per_atom": 2, "magnetic_order": "none"}, "notes_on_the_results": {"notes": ["The conductivity would be 30% higher without four-phonon scattering, and 1% lower in the relaxation-time approximation.", "Our own correction for the longest sound waves, which phono3py's mesh samples poorly, gives 16% of the conductivity.", "By the fitted force constants, the lowest optical mode at Γ is 45 cm⁻¹, with 60% of its kinetic energy on Cd, 24% on As (15% on As2) and 14% on Sn; and the lowest mode of the waves that double the cell, at q = (1/2, 1/2, 1/2), is 38 cm⁻¹, with 55% of its kinetic energy on Cd, 30% on As (20% on As2 and 11% on As1) and 13% on Sn. Under 40 cm⁻¹ the fit can be off by tens of cm⁻¹, and can hide a weak instability.", "A separate calculation of its harmonic spectrum, by frozen waves, found no imaginary mode at its own wavevectors.", "The remaining notes are on the crystal's structure and ground state.", "In r²SCAN+rVV10, a gap as narrow as this crystal's is often half the real one, or less."]}, "run_times": {"this_property": ["Drawing of randomly displaced supercells: 1 s on 4 vCPUs (AMD EPYC).", "r²SCAN+rVV10 single point, 182 runs: from 14 s (32 atoms, 16 k-points) to 59 s (40 atoms, 36 k-points) on 16 vCPUs (AMD EPYC), summing to 82 min.", "phono3py and FourPhonon, phonon Boltzmann transport with three-phonon scattering and randomly sampled four-phonon processes, after a fit of force constants to given forces (8 atoms, 1,210 three-phonon q-points): 5.2 min on 16 vCPUs (AMD EPYC).", "Together these used 23 vCPU-hours."]}}